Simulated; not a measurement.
{"formula": "Cs2Rb3F6", "space_group": "C2/m", "property": "relaxed structure and formation energy", "method": {"name": "r²SCAN", "program": "dft", "known_error": "On oxides and halides in our tests, it missed measured formation enthalpies by 0.07 eV per atom and volumes by 1% on average. Its competing phases and elements may have used any of our builds. Put on one zero, their energies agreed within 0.13 meV per atom in nine of ten, but about one magnetic run in fifty ended in another state."}, "notes": ["A learned potential took the relaxation's first steps, and DFT finished it. No distortion of lower symmetry was looked for, except any that an order of spins or orbitals brings, so the crystal may be unstable against one.", "The hull is built from a list of measured and predicted phases of these elements, in the same method. Most of those were relaxed by a learned potential and then loosely by DFT, which in a few left the potential's cell as it was.", "The states at the Fermi level are averaged over about 0.1 eV.", "A label such as Rb1 counts that element's sites, in the structure's order.", "The formation energy is relative to bcc Cs, bcc Rb and F₂ molecules.", "Our list of phases has no other structure of this formula, so none was compared.", "r²SCAN can give a metal moments that are too large, or that the real one lacks, and can choose the wrong order."], "caution": "Some of these results are doubtful; see the notes after them.", "structure": {"cell": {"a": 7.185, "b": 12.052, "c": 7.15, "beta": 110.07}, "sites": [["Cs", "4g", 0, 0.1738, 0], ["Rb", "2c", 0, 0, 0.5], ["Rb", "4h", 0, 0.3468, 0.5], ["F", "4i", 0.2287, 0, 0.2624], ["F", "8j", 0.2297, 0.1767, 0.7151]], "relaxed_in": "r²SCAN", "before_relaxation": {"source": "a calculated one from the Alexandria database", "space_group": "C2/m", "cell": {"a": 7.212, "b": 12.457, "c": 7.223, "beta": 108.61}, "sites": [["Cs", "4g", 0, 0.1689, 0], ["Rb", "2c", 0, 0, 0.5], ["Rb", "4h", 0, 0.345, 0.5], ["F", "4i", 0.2363, 0, 0.2695], ["F", "8j", 0.2254, 0.1792, 0.719]]}}, "values": {"formation_energy_eV_per_atom": -2.565, "energy_above_hull_meV_per_atom": 79, "cohesive_energy_eV_per_atom": 3.37, "band_gap_eV": 0.0, "states_at_fermi_level_per_eV_per_atom": 1.0, "unenhanced_sommerfeld_coefficient_mJ_per_K2_per_mol_of_atoms": 2.36, "density_g_per_cm3": 3.63, "volume_Å3_per_atom": 26.44, "magnetic_order": "ferromagnetic", "kind_of_order_is_decided_in_this_method": false, "net_moment_μB_per_formula_unit": 1.0, "dimensions_of_bonding": 3, "is_polar": false, "nearest_neighbours_Å": {"Rb–F": 2.74, "Cs–F": 2.91}, "neighbours": {"Cs": "6 F (4 at 2.91 and 2 at 3.03 Å) [CsF₆ octahedron, angles 84 to 103°]", "Rb1": "6 F (2 at 2.74 and 4 at 2.81 Å) [RbF₆ octahedron, angles 81 to 99°]", "Rb2": "6 F (2 at 2.75, 2 at 2.80 and 2 at 2.88 Å) [RbF₆ octahedron, angles 81 to 101°]", "F1": "3 Rb (1 at 2.74 and 2 at 2.80 Å) and 2 Cs at 2.91 Å", "F2": "3 Rb (1 at 2.75, 1 at 2.81 and 1 at 2.88 Å) and 2 Cs at 2.91 and 3.03 Å"}, "shortest_distances_of_other_pairs_Å": {"Rb–Rb": 3.69}, "lowest_mixture_of_other_formulas": [{"formula": "RbF", "space_group": "Fm-3m", "share_of_atoms": 0.545, "formation_energy_eV_per_atom": -2.87, "structure_is_from": "the Materials Project"}, {"formula": "CsF2", "space_group": "I4/mmm", "share_of_atoms": 0.273, "formation_energy_eV_per_atom": -2.049, "structure_is_from": "Alexandria"}, {"formula": "CsF", "space_group": "Fm-3m", "share_of_atoms": 0.182, "formation_energy_eV_per_atom": -2.856, "structure_is_from": "the Materials Project"}], "energy_above_that_mixture_meV_per_atom": 79}, "notes_on_the_results": {"notes": ["The relaxed crystal is itself among the listed phases, one from Alexandria.", "The magnetic order is undecided, since the lowest states are too close to rank with confidence.", "The crystal's carriers and moments are those of holes in its anions' p bands. A functional without exact exchange spreads such holes too far, and so can a hybrid on the same symmetric structure. A real crystal would probably trap them, on single anions or in bonds between two, and not be a magnetic metal."]}, "run_times": {"relaxation_and_ground_state": ["The learned potential PET-MAD, first guess at the structure, which DFT may not use (11 atoms): 10 s on 4 vCPUs (AMD EPYC).", "r²SCAN single point, 5 runs (11 atoms): from 15 s (4×4×4 k-mesh, light settings) to 70 s (4×4×4 k-mesh, spin-polarised, light settings) on 4 vCPUs (Intel Xeon), summing to 2.7 min.", "r²SCAN single point, 21 runs (spin-polarised): from 8 s (22 atoms, 32 k-points, light settings) to 3.0 min (44 atoms, 72 k-points) on 16 vCPUs (Intel Xeon), summing to 10 min.", "r²SCAN relaxation (11 atoms, 160 k-points, spin-polarised, 5 steps): 35 s on 16 vCPUs (Intel Xeon).", "r²SCAN single point with band energies, 2 runs (11 atoms, 288 k-points, spin-polarised): 31 s (bands at 230 k-points) and 34 s (bands at 10 k-points) on 16 vCPUs (Intel Xeon).", "Together these used 3.3 vCPU-hours."]}}